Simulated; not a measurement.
{"formula": "C12H8O4", "space_group": "C2/c", "property": "spin–orbit splittings at the band edges", "method": {"name": "r²SCAN with spin–orbit coupling", "program": "dft", "known_error": "In our tests on 11 semiconductors with no atom heavier than tellurium, r²SCAN's split-off energies were typically 5% under the measured ones (in Carrier and Wei, arXiv:cond-mat/0403409), while its gaps are usually too narrow, and its spin splittings have had only one test against measurement (Sakano et al., arXiv:1205.3005)."}, "notes": ["The bands, and so the gap, were made self-consistent with spin–orbit coupling, with no atom moved.", "The crystal has an inversion, which with time reversal keeps every level twofold, so no band's spins are split.", "Coordinates of k are in the reciprocal axes of the conventional cell.", "The remaining notes are on the crystal's structure and ground state.", "In a crystal of molecules, the gap in r²SCAN+rVV10 was typically 35 to 45% narrower than by G₀W₀ in our tests."], "values": {"r²SCAN_gap_without_the_coupling_eV": 2.39, "r²SCAN_gap_with_the_coupling_eV": 2.39, "valence_top_at": "near k = (0.5, 0.17, 0)", "conduction_bottom_at": "near k = (0.03, 0.99, 0.1)", "valence_spin_splitting_meV": 0, "valence_spin_splitting_coefficient_α_eV_Å": 0, "conduction_spin_splitting_meV": 0, "conduction_spin_splitting_coefficient_α_eV_Å": 0}, "structure": {"cell": {"a": 4.95, "b": 18.853, "c": 9.367, "beta": 96.34}, "sites": [["C", "8f", 0.0979, 0.1096, 0.1995], ["C", "8f", 0.1024, 0.0197, 0.7021], ["C", "8f", 0.1036, 0.148, 0.7042], ["C", "8f", 0.1721, 0.1746, 0.1241], ["C", "8f", 0.1955, 0.046, 0.1545], ["C", "8f", 0.2027, 0.0851, 0.6569], ["H", "8f", 0.0628, 0.2869, 0.9887], ["H", "8f", 0.1405, 0.4147, 0.4153], ["H", "8f", 0.1861, 0.1978, 0.6711], ["H", "8f", 0.1584, 0.4538, 0.9235], ["O", "8f", 0.0148, 0.2247, 0.1001], ["O", "8f", 0.0873, 0.3284, 0.9231]], "relaxed_in": "r²SCAN+rVV10", "starting_structure": "a measured one from the Crystallography Open Database"}, "ground_state": {"method": "r²SCAN+rVV10", "program": "dft", "energy_above_hull_meV_per_atom": 182, "magnetic_order": "none"}, "notes_on_the_results": {"notes": ["Without the coupling, neither edge is a threefold level that lies clear of the other bands, so no split-off energy is given.", "The remaining notes are on the crystal's structure and ground state.", "Its volume ends 7% smaller than in the measured structure from which it began. The calculation leaves out thermal and zero-point expansion."]}, "run_times": {"this_property": ["r²SCAN single point, 2 runs (48 atoms): 8 s (24 k-points) and 13 s (108 k-points) on 16 vCPUs (Intel Xeon).", "r²SCAN single point with band energies, 3 runs (48 atoms, 24 k-points): from 15 s (bands at 57 k-points) to 17 s (bands at 70 k-points) on 16 vCPUs (Intel Xeon), summing to 48 s.", "r²SCAN+SOC single point with band energies (48 atoms, 24 k-points, with a search for the band edges over many further k-points): 25 s on 16 vCPUs (Intel Xeon).", "Together these used 25 vCPU-minutes."]}}